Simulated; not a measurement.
{"reaction": "SiCl → Si + Cl", "what": "Loss of Cl from silicon monochloride as a radical, in the gas", "about": "Each species is calculated as one uncharged molecule in vacuum, in its lowest form found, whatever its form in a real solid, liquid or vapour. Molecules are chosen to fill series, and some have never been made.", "series": ["Loss of Cl from MCl as a radical, in the gas", "Loss of X from SiX as a radical, in the gas", "Loss of Cl from SiClₙ as a radical, in the gas"], "method": {"program": "The DFT code, in Gaussian basis sets, with all electrons and scalar relativity (X2C).", "structures": "Shapes, conformers and spins were searched with the learned potential OrbMol-v2. The lowest few of each spin were then relaxed in PBE0-D3(BJ), which also gave the harmonic vibrations. That used x2c-TZVPPall on C and H, and the energies' basis on other atoms.", "energies": "Single points on those structures, each with a search for lower electronic states, in x2c-TZVPPall (quadruple zeta from K on) with added diffuse functions, and with no counterpoise correction. Open shells are unrestricted, and so is a singlet where that lowers it. Each species has the spin that is lowest in ωB97M-V, which is the main method. ωB97M(2) is a double hybrid.", "CCSD(T)": "On restricted Hartree–Fock orbitals, in x2c-TZVPPall, plus MP2's change on going to x2c-QZVPPall with added diffuse functions. Hf to Hg instead have cc-pwCVTZ-PP and cc-pwCVQZ-PP, with core potentials. The valence is correlated, with any shells just under it, and the rest is frozen. It isn't extrapolated to a complete basis.", "thermal_terms": "An ideal gas at 1 bar, of rigid rotors with PBE0-D3(BJ)'s unscaled harmonic vibrations. The entropy of modes under about 100 cm⁻¹ is damped by Grimme's formula. Only one conformer counts, so entropies and free energies of floppy molecules are rough. All the methods share these terms, and the spin–orbit shift.", "charges_and_bond_orders": "Intrinsic charges and spin populations come from the DFT code's own form of intrinsic atomic orbitals, and bond orders are Wiberg–Mayer indices in similar orbitals.", "spin_orbit_coupling": "Only degenerate radicals' first-order lowering is counted, from their PBE0 orbitals, or for a free atom from the DFT code's built-in PBE atom."}, "check_against_measurements": "On 36 measured main-group bond enthalpies (nearly all to H, halogens or alkyls, and none of them to Ga or In), ωB97M-V is off by a mean of 10 kJ/mol (3.1%), and passes the marks that were set beforehand. Its changes between like molecules are 18% off, and 40 of the 40 clear ones have the right sign. The other methods' mean errors are PBE0-D3(BJ) 4.7% on 39, r²SCAN-D4 5.4% on 39, ωB97M(2) 3.3%, CCSD(T) 3.3% on 38. Cases that the two ωB97M functionals were probably fitted to don't count for those.", "check_of_the_search": "Of 139 random reactions that were searched again, with 2.5 times the effort and other random starts, 0 of 263 species and 2 of 32 saddles came out over 4 kJ/mol lower. The largest fall in a barrier was 41 kJ/mol (13%). The reaction enthalpies moved by a mean of 0.1 kJ/mol (0.04%). That leaves out 1 whose repeat hadn't ended.", "products_less_reactants": {"enthalpy_at_298_K_kJ_per_mol": {"ωB97M-V": 434.1, "PBE0-D3(BJ)": 429.4, "r²SCAN-D4": 432.0, "ωB97M(2)": 421.6, "CCSD(T)": 413.7}, "agreement": "The 5 values agree on its sign. They span 20 kJ/mol, or 5% of ωB97M-V's.", "its_parts_kJ_per_mol": {"ωB97M-V electronic energy": 437.6, "spin–orbit shift": -4.2, "PBE0-D3(BJ) zero-point energy": -3.2, "heating to 298 K": 3.9}, "PBE0-D3(BJ)_entropy_at_298_K_J_per_mol_K": 95, "ωB97M-V_Gibbs_energy_at_1_bar_kJ_per_mol": {"298 K": 406, "500 K": 386, "700 K": 366}, "D3(BJ)_dispersion's_part_of_PBE0's_value_kJ_per_mol": 3.2}, "the_broken_bond_in_PBE0-D3(BJ)": {"ligand": "Cl", "distances_Å": {"Si–Cl": 2.068}, "bond_order": 1.19, "relaxed_force_constant_N_per_m": 258, "ligand's_intrinsic_charge_e": -0.26, "ligand's_Bader_charge_e": -0.76, "electronic_energy_to_part_the_unrelaxed_fragments_kJ_per_mol": 432, "their_relaxation_afterwards_kJ_per_mol": {"the rest": 0, "the ligand": 0}}, "ceilings_on_the_rate": {"method": "A rough ceiling, as no path was searched: the equilibrium constant, times the rate at which the two products would rejoin if every collision of hard spheres 5 Å across did so, and at most kT/h. A barrier to rejoining, a change of spin or the need to line up makes the real rate lower, perhaps by powers of ten. It's the forward rate alone, in the high-pressure limit, so a small molecule at a reactor's pressure can be far slower, and a surface far faster. The rates aren't checked against measurements, and an error of 10 kJ/mol changes one 8-fold at 300 °C. The methods share their entropies, whose error can be tenfold too, and isn't in the spread.", "200 °C": {"log10_of_the_rate_per_s": {"ωB97M-V": -32.9, "PBE0-D3(BJ)": -32.4, "r²SCAN-D4": -32.7, "ωB97M(2)": -31.5, "CCSD(T)": -30.7}, "spread_across_methods_in_powers_of_ten": 2.3, "in_ωB97M-V": {"set_by": "the products' parting", "ΔH_kJ_per_mol": 435, "log10_of_the_prefactor_of_exp(−ΔH/RT)_per_s": 15.1}}, "300 °C": {"log10_of_the_rate_per_s": {"ωB97M-V": -24.6, "PBE0-D3(BJ)": -24.1, "r²SCAN-D4": -24.4, "ωB97M(2)": -23.4, "CCSD(T)": -22.7}, "spread_across_methods_in_powers_of_ten": 1.9, "in_ωB97M-V": {"set_by": "the products' parting", "ΔH_kJ_per_mol": 436, "log10_of_the_prefactor_of_exp(−ΔH/RT)_per_s": 15.2}}, "400 °C": {"log10_of_the_rate_per_s": {"ωB97M-V": -18.7, "PBE0-D3(BJ)": -18.3, "r²SCAN-D4": -18.5, "ωB97M(2)": -17.7, "CCSD(T)": -17.1}, "spread_across_methods_in_powers_of_ten": 1.6, "in_ωB97M-V": {"set_by": "the products' parting", "ΔH_kJ_per_mol": 437, "log10_of_the_prefactor_of_exp(−ΔH/RT)_per_s": 15.2}}}, "species": [{"species": "SiCl", "name": "silicon monochloride", "formula": "ClSi", "spin": "doublet", "⟨S²⟩_in_ωB97M-V": 0.752, "spins_tried": ["doublet", "quartet"], "starts_relaxed": {"by the learned potential": 18, "by DFT, until clearly higher": 2}, "in_PBE0-D3(BJ)": {"bonds_to_the_centre": [{"ligand": "Cl", "count": 1, "distances_Å": {"Si–Cl": 2.068}, "bond_order": 1.19, "relaxed_force_constant_N_per_m": 258, "ligand's_intrinsic_charge_e": -0.26}], "centre's_charge_e": {"intrinsic": 0.26, "Bader": 0.76}, "centre's_intrinsic_spin_population": 0.94, "dipole_moment_D": 0.78, "highest_filled_level_eV": -5.21, "orbital_gap_eV": 2.14, "zero_point_energy_kJ_per_mol": 3.2, "entropy_at_298_K_J_per_mol_K": 238, "strongest_harmonic_infrared_bands_[cm⁻¹,km/mol]": [[528, 105]], "atoms_Å": "Si 0.000 0.000 0.000; Cl -0.280 0.964 1.808"}}, {"species": "Si", "name": "silicon atom", "formula": "Si", "spin": "triplet", "⟨S²⟩_in_ωB97M-V": 2.002, "spins_tried": ["singlet", "triplet"], "electronic_energies_of_other_low_spins_over_this_one_kJ_per_mol": {"broken-symmetry singlet (a mixture of spins, with ⟨S²⟩ = 1.00 in ωB97M-V)": {"ωB97M-V": 36.5, "PBE0-D3(BJ)": 24.8, "r²SCAN-D4": 25.7, "ωB97M(2)": 41.6}}, "in_PBE0-D3(BJ)": {"centre's_intrinsic_spin_population": 2.0, "dipole_moment_D": 0.0, "highest_filled_level_eV": -5.61, "orbital_gap_eV": 2.22, "zero_point_energy_kJ_per_mol": 0.0, "entropy_at_298_K_J_per_mol_K": 168, "atoms_Å": "Si 0.000 0.000 0.000"}}, {"species": "Cl", "name": "chlorine atom", "formula": "Cl", "smiles": "[Cl]", "spin": "doublet", "⟨S²⟩_in_ωB97M-V": 0.752}], "run_times": ["search over shapes, conformers and spins, with the learned potential OrbMol-v2 (2 atoms): 14 s on 4 vCPUs (AMD EPYC).", "PBE0-D3(BJ) relaxations and vibrations, in the DFT code, 3 runs (1 to 2 atoms): 5 to 17 s each on 4 vCPUs (AMD EPYC, Intel Xeon).", "single points in four functionals, with PBE0's charges and bond orders, in the DFT code, 4 runs (1 to 2 atoms): 7 to 14 s each on 4 vCPUs (AMD EPYC, Intel Xeon).", "CCSD(T) in a triple-zeta basis, and MP2 in a quadruple-zeta one, in the DFT code, 3 runs (1 to 2 atoms): 4 to 7 s each on 4 vCPUs (AMD EPYC).", "PBE0-D3(BJ) single points of the two unrelaxed fragments, in the DFT code (1 atoms): 6 s on 4 vCPUs (AMD EPYC)."]}